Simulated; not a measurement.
{"formula": "Ni2ZrAl", "space_group": "Fm-3m", "property": "relaxed structure and ground state", "method": {"name": "optB86b-vdW", "program": "VASP 6.6.1", "in_general": "The crystal is relaxed with density functional theory in VASP, a plane-wave PAW code, using optB86b-vdW, a nonlocal van der Waals functional, with spin. DFT starts from a learned potential's guess (PET-MAD or PET-OMat) where that lies near the starting structure, and from the starting structure too where the guess goes far. A few collinear magnetic orders are tried wherever a moment survives, and the relaxation keeps the starting symmetry unless such an order lowers it. All this is at 0 K, for perfectly ordered crystals, without zero-point energy, spin–orbit coupling or a Hubbard U. VASP gives the energies, forces and stresses, and our own optimiser moves the atoms and the cell, with the stress corrected for the finite cutoff."}, "values": {"volume_Å3_per_atom": 14.13, "density_g_per_cm3": 6.92, "formation_energy_eV_per_atom": -0.625, "band_gap_eV": 0.0, "magnetic_order": "none"}, "structure": {"cell": {"a": 6.092}, "sites": [["Ni", "8c", 0.25, 0.25, 0.25], ["Zr", "4a", 0, 0, 0], ["Al", "4b", 0.5, 0.5, 0.5]], "relaxed_in": "optB86b-vdW", "starting_structure": "a calculated one from the Materials Project", "before_relaxation": {"space_group": "Fm-3m", "cell": {"a": 6.08}, "sites": [["Ni", "8c", 0.25, 0.25, 0.25], ["Zr", "4a", 0, 0, 0], ["Al", "4b", 0.5, 0.5, 0.5]]}}, "notes_on_the_results": {"notes": ["Relaxed Ni₂ZrAl: space group Fm-3m, 4 atoms in the primitive cell, 14.13 Å³ per atom, 6.92 g/cm³", "Neighbours: Ni has 4 Zr at 2.64 Å, 4 Al at 2.64 Å and 6 Ni at 3.05 Å. Zr has 8 Ni at 2.64 Å and 6 Al at 3.05 Å. Al has 8 Ni at 2.64 Å and 6 Zr at 3.05 Å.", "Formation energy: −0.625 eV per atom, from ferromagnetic fcc Ni (space group Fm-3m), hcp Zr (space group P6_3/mmc) and fcc Al (space group Fm-3m).", "Magnetism: no moments. No lower state came from starting with parallel or opposed spins.", "Band gap (optB86b-vdW): none, so it is a metal. The density of states at the Fermi level, averaged over about 0.1 eV, is 0.83 per eV per atom."]}, "run_times": {"this_calculation": ["VASP, optB86b-vdW single point, 16 runs (light settings): from 18 s (4 atoms, 432 k-points) to 2.1 min (8 atoms, 256 k-points, spin-polarised) on 16 vCPUs, summing to 17 min.", "The learned potential PET-OMat, finite-difference Hessian to precondition DFT's relaxation, 2 runs (4 atoms): 8 s each on 4 vCPUs (Intel Xeon).", "VASP, optB86b-vdW relaxation, 2 runs (4 atoms, 4 steps): 76 s (7×7×7 k-mesh) and 3.6 min (2,000 k-points) on 16 vCPUs.", "VASP, optB86b-vdW single point with band energies (4 atoms, 9×9×9 k-mesh, bands at 72 k-points): 55 s on 16 vCPUs (AMD EPYC).", "Together these used 6.2 vCPU-hours."]}}